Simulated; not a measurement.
{"formula": "TiSi2", "space_group": "Fddd", "property": "the elastic constants, and the bulk, shear and Young's moduli", "method": {"name": "small strains, starting from the crystal as relaxed in revPBE", "program": "our DFT code", "run_in": "revPBE", "as_run": ["Our DFT code strained the relaxed crystal, in revPBE."], "in_general": "The cell is strained slightly along each independent direction, its atoms are relaxed, and the elastic constants are read from the stresses, in the ground state's own method and magnetic order. The moduli are Hill's means for a dense polycrystal at 0 K. They say how a perfect crystal gives at first, and nothing of when it yields or breaks. Our DFT code, VASP or ABINIT gives the forces and stresses, and our own scripts fit the constants to them. Outside our DFT code they also relax the atoms, and they correct VASP's stress for its cutoff."}, "notes": ["Our DFT code strained the relaxed crystal, in revPBE."], "structure": {"origin_choice": 2, "cell": {"a": 4.829, "b": 8.31, "c": 8.593}, "sites": [["Ti", "8a", 0.125, 0.125, 0.125], ["Si", "16f", 0.125, 0.4621, 0.125]], "relaxed_in": "revPBE", "starting_structure": "a measured one from the Crystallography Open Database"}, "values": {"bulk_modulus_in_GPa": 137, "shear_modulus_in_GPa": 109, "Young's_modulus_in_GPa": 258}, "notes_on_the_results": {"notes": ["Elastic constants in GPa (atoms relaxed under strains of about 2%, x along a and y in the plane of a and b): C₁₁ = 301, C₁₂ = 25.7, C₁₃ = 81.2, C₂₂ = 298, C₂₃ = 26.8, C₃₃ = 386, C₄₄ = 69.9, C₅₅ = 102, C₆₆ = 110.", "A polycrystal, by Hill's mean: bulk modulus 137 GPa, shear modulus 109 GPa, Young's modulus 258 GPa, Poisson's ratio 0.19."]}, "run_times": {"this_calculation": ["Our DFT code, revPBE relaxation in a fixed cell for the elastic constants, 6 runs (6 atoms, 14×14×14 k-mesh): from 13 s (4 steps) to 61 s (5 steps) on 16 vCPUs, summing to 3.0 min."]}}